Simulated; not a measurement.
{"formula": "CuPdAsO6", "space_group": "P-31c", "property": "Bader charges", "method": {"name": "r²SCAN, with Bader's analysis of the density", "program": "our DFT code", "known_error": "In our tests on over 100 crystals, our DFT code's and VASP's mean charges of an element differed by 0.01 e in the median, and by about 0.3 e at most, in perchlorates, where our DFT code's match a calculation with all the electrons."}, "notes": ["A Bader charge is not an oxidation state: in a salt it's usually smaller, and in an alloy it also counts how the atoms share the space.", "Our own script averages the atoms' charges, and gives any maximum of the density on a bond between two like atoms of a non-metal or metalloid to those atoms.", "Electrons between the atoms, as in an electride, count as an atom's unless the density has a maximum there.", "The remaining notes are on the crystal's structure and ground state.", "r²SCAN binds monovalent Cu in oxides too weakly against divalent Cu and the metal, by about 0.1 eV for each Cu atom in our test against measurement. So it makes Cu₂O unstable against CuO and Cu, though the real one is stable.", "Without a U, r²SCAN can turn an insulating oxide or halide with moments into a metal.", "r²SCAN can give a metal moments that are too large, or that the real one lacks, and can choose the wrong order."], "structure": {"cell": {"a": 4.915, "c": 8.558}, "sites": [["Cu", "2b", 0, 0, 0], ["Pd", "2c", "1/3", "2/3", 0.25], ["As", "2d", "2/3", "1/3", 0.25], ["O", "12i", 0.0207, 0.3612, 0.6293]], "relaxed_in": "r²SCAN", "starting_structure": "a calculated one from the Alexandria database"}, "values": {"mean_charges_e": {"Cu": 1.47, "Pd": 1.58, "As": 2.84, "O": -0.98}, "mean_basin_volumes_Å3": {"Cu": 8.4, "Pd": 10.4, "As": 5.9, "O": 10.8}}, "ground_state": {"method": "r²SCAN", "program": "our DFT code", "energy_above_hull_meV_per_atom": 81, "magnetic_order": "ferromagnetic"}, "run_times": {"this_property": ["Our DFT code, r²SCAN single point with Bader charges (18 atoms, 600 k-points, spin-polarised): 35 s on 16 vCPUs (AMD EPYC)."]}}